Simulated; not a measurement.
{"formula": "KCeTe2", "space_group": "R-3m", "property": "refractive index and optical absorption", "method": {"name": "r²SCAN+rVV10 by independent particles, moved to HSE06's gap, without excitons, local fields, phonons or spin–orbit coupling", "program": "dft", "known_error": "We have no test on magnets, and in our tests on 54 other crystals with direct gaps over 1.2 eV, it missed the refractive index measured below the gap by 3% on average."}, "notes": ["Spin–orbit coupling, which is left out, splits a partly filled f shell, and may change the gap and this spectrum markedly.", "The onsets share the error of HSE06's gap. We have no test on such magnets, and in our tests on 44 magnetic insulators of 3d metals HSE06 missed the measured gap by 0.7 eV on average.", "The remaining notes are on the crystal's structure and ground state.", "r²SCAN leaves the 4f electron of trivalent Ce at the Fermi level, which can make an insulator a metal. A partly filled 4f shell has several states in r²SCAN, and a calculation can end in one that is up to 0.1 eV per atom above the lowest.", "r²SCAN+rVV10 can choose the wrong magnetic order, or give one to a crystal that really has none."], "caution": "Some of these results are doubtful; see the notes after them.", "values": {"refractive_index_at_long_wavelengths": 2.28, "electronic_permittivity": 5.21, "refractive_index_at_589_nm": 2.43, "refractive_index_at_589_nm_by_polarisation": {"across c": 2.48, "along c": 2.3}, "birefringence_at_long_wavelengths": 0.135, "birefringence_at_589_nm": 0.184, "abbe_number": null, "onset_of_direct_absorption_at_1_per_μm_eV": 2.97, "onset_above_band_gap_eV": 0.74, "onset_of_direct_absorption_at_10_per_μm_eV": 3.66, "direct_absorption_at_589_nm_per_μm": 0, "efficiency_of_an_ideal_solar_cell_0.5_μm_thick_by_direct_absorption_percent": 6.3}, "structure": {"cell": {"a": 4.645, "c": 24.211}, "sites": [["K", "3a", 0, 0, 0], ["Ce", "3b", 0, 0, 0.5], ["Te", "6c", 0, 0, 0.2395]], "relaxed_in": "r²SCAN+rVV10", "starting_structure": "a calculated one from the Open Quantum Materials Database"}, "ground_state": {"method": "r²SCAN+rVV10", "program": "dft", "energy_above_hull_meV_per_atom": 0, "magnetic_order": "antiferromagnetic"}, "notes_on_the_results": {"notes": ["Every transition is moved up by 1.37 eV, which makes the least direct gap 2.38 eV, as in HSE06. The band gap in HSE06 is 2.24 eV, and without phonons nothing is absorbed between the two.", "The transition across r²SCAN+rVV10's least direct gap is forbidden or nearly so: its Kane energy 2|p|²/m is under 0.01 eV. No transition at that point up to 3.0 eV higher has a mean Kane energy of 1 eV.", "Direct absorption that is under 1 per μm, but can still matter in a thick piece, begins at the least direct gap of 2.38 eV.", "Some polarisation reaches 1 per μm at 2.41 eV, but from 2.52 to 2.88 eV none does, and only at 3.53 eV do they all. By axis, it is first reached at 2.47 eV across c and 3.53 eV along c. In between, the strongest absorption falls back to 0.41 per μm, at 2.62 eV.", "Up to 9 eV, the mean ε₂, smoothed by 0.1 eV, has peaks of 9.3 at 4.4 eV and 8.6 at 6.8 eV.", "The mean index rises by 0.1114 from 656 to 486 nm, for an Abbe number of 12.8, which doesn't count, since the crystal absorbs at or near those wavelengths.", "Sunlight (AM1.5G) offers 10.0 mA/cm² above the band gap of 2.24 eV, of which a film 500 nm thick on a mirror, with no reflection at its front, absorbs 3.6 by direct transitions. With only the radiative loss of a perfect absorber with that gap, a film's efficiency would be 6.3%. That is as uncertain as the absorption near the edge.", "The shift exceeds the gap that it corrects, so the strength of the absorption near the edge is uncertain. Where that absorption is strong, the index is uncertain too, even at long wavelengths. In a magnet one shift for all transitions is crude, and those within an ion's own shell, which colour many such crystals, are missing. If p, d or f levels of Te form a band edge, spin–orbit coupling mixes them, which can brighten a weak or forbidden transition, though not one that parity forbids, and can shrink the spread between polarisations. r²SCAN+rVV10 misplaces the f levels of Ce, so the transitions from or to them are unreliable.", "The order of its spins splits polarisations that the given structure makes alike, so the spread of the onsets is unsure, and the birefringence may owe something to that order.", "A weaker band lies below the main absorption, and the onset at 1 per μm may be either's.", "The remaining notes are on the crystal's structure and ground state.", "Beside the open 4f shell of trivalent Ce, the gap in r²SCAN+rVV10 usually opens at the 4f levels, and one of this size was typically a third of HSE06's in our tests."]}, "run_times": {"this_property": ["HSE06 single point with band energies (8 atoms, 30 k-points, bands at 5 k-points, spin-polarised): 6.0 min on 16 vCPUs (Intel Xeon).", "r²SCAN+rVV10 single point with independent-particle optics, 2 runs (8 atoms, 128 k-points, spin-polarised): 54 s (1 k-point for the optics, 39 empty bands) and 5.9 min (76 empty bands, k·p interpolation between the k-points) on 16 vCPUs.", "Together these used 3.4 vCPU-hours."]}}